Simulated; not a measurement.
{"material": "amorphous SiO₂/largely crystalline HfO₂ with an oxide layer of 50% Be and 50% Ti", "family": "dipole layers between amorphous silica and largely crystalline hafnia", "design": {"dopant": "Ti", "codopant": "Be", "share": 50}, "added_cations_1e14_per_cm2": {"Be": 3.63, "Ti": 3.63}, "method": "Learned potentials made this structure. NEP89 quenched the two films, and PET-MAD relaxed them, and then, with every mass set to 25 u, melted the middle of the stack at 5000 K, held it at 3200 K for 4.5 ps, cooled it to 1400 K in 9 ps and then to 100 K, and relaxed it. r²SCAN at 500 eV (PAW, Γ point, dipole correction) then relaxed it for up to 12 steps, towards 0.12 eV/Å. Atoms tagged 0 stayed where the potentials put them, and those tagged 2 moved as one body. The undoped stacks' and crystalline oxides' values were calculated beforehand in the DFT code, with the same PAW files. A threshold shift is the vacuum step of a blank, which is the same stack with a layer of HfO₂, less this stack's.", "check_against_measurements": "This method missed its check: for six elements, differences between mean shifts were 0.32 V off, where 0.25 was allowed and predicting no change gives 0.44. That supports a large change's direction, and not its size. The other quantities are unchecked. No measured shift was compared for Be. Measured with Ti alone, in other stacks: about +0.25 V for 1 nm of its oxide (Maeng et al., Applied Physics Letters 96, 082905, 2010).", "limits": "There is no silicon channel, gate metal or fixed charge, and the layer was put at the interface by hand. The potentials have no explicit long-range electrostatics. PET-MAD's energies favour large dipoles more than r²SCAN's do, so it probably exaggerates differences between layers. The slab's free faces can set its gap. The melt's height is fixed by an assumed volume for each oxide, which the added thickness mostly repeats.", "note": "This is one small glass. Its step scatters from glass to glass by 0.6 to 1.2 V, depending on the layer, so only the mean of many is a prediction. A state's shares are as the DFT code divides it among the atoms, and another division would give other shares.", "zero_of_the_shifts": "The blank only adds HfO₂ to HfO₂, which should shift nothing, yet its vacuum step lies 0.26 ± 0.05 V from that of the stack with no layer, for an unknown cause. So the zero of these shifts is unsure by about that much, and those from the blank were mostly more negative than the measured ones.", "threshold_shift_of_all_cells_V": {"mean": 0.081, "standard_error": 0.068, "cells": 128, "mean_from_the_stack_with_no_layer": 0.345}, "r2SCAN": {"vacuum_step_hafnia_less_silica_eV": -1.426, "slab_gap_eV": 3.343, "highest_filled_state_shares": {"Si": 0.0, "O": 0.94, "Hf": 0.03, "Be": 0.01, "Ti": 0.02}, "lowest_empty_state_shares": {"Si": 0.0, "O": 0.18, "Hf": 0.03, "Be": 0.0, "Ti": 0.79}, "threshold_shift_V": 0.007, "largest_force_left_eV_per_angstrom": 0.106, "dopants": {"Be": {"effective_coordination_number": 3.13, "oxygen_bond_angstrom": 1.566, "share_of_its_oxygens_on_Si": 0.45, "share_of_its_oxygens_on_Hf": 0.55}, "Ti": {"effective_coordination_number": 4.8, "oxygen_bond_angstrom": 1.893, "share_of_its_oxygens_on_Si": 0.16, "share_of_its_oxygens_on_Hf": 0.79}}, "Si_O_Si_bridges": 41, "oxygens_on_one_Si": 14, "O_O_bonds": 0}, "structure_from_the_learned_potentials": {"cell_angstrom": [10.5, 10.5, 28.0], "elements": "Si O O Si Si Si Si O O Si Si O Si O O O O O O Si O O Si O O O O Si O Si O Si O O O O O O Si O O O Si O Si O Si Si O Si O Si Si O O Si O O O O O O O Si O Si O O O O O O O O O Hf Hf Hf O O O Hf O Hf O Hf O Hf Hf Hf O O O Hf O O Hf Hf O O Hf Hf O O O Hf O O Hf O O Hf O O O O O Hf Hf O O Hf O O Hf O O Hf Hf O O O O O O O O O O O Hf O O O O O O O O O O Be O Ti Be O Ti O Ti O O Ti Be Be", "tags": "00011000001101010111011001100101111101110100111110001101111001001010101012121222221222212211211211212121112211121121212211221222211121121121112211111111111111111111", "positions_angstrom": [[0.76, 0.581, 5.802], [4.452, 4.374, 7.968], [8.65, 3.185, 6.691], [1.776, 6.481, 13.56], [9.955, 5.041, 10.38], [4.683, 7.5, 6.501], [5.706, 1.906, 5.894], [0.191, 9.733, 6.509], [2.17, 0.05, 5.15], [8.631, 1.666, 6.102], [6.17, 6.826, 10.437], [4.604, 7.164, 10.242], [9.533, 9.768, 7.651], [4.055, 2.712, 16.829], [4.379, 6.017, 5.889], [0.521, 4.192, 11.208], [1.183, 1.844, 6.727], [1.553, 1.092, 10.323], [1.484, 8.996, 15.926], [8.289, 1.429, 11.857], [5.341, 3.475, 5.63], [5.559, 10.145, 9.536], [7.304, 4.326, 11.812], [3.704, 10.429, 7.405], [3.813, 7.754, 7.857], [5.181, 9.899, 12.453], [10.4, 6.646, 10.208], [9.352, 4.511, 7.295], [2.787, 3.875, 5.991], [6.371, 5.153, 18.278], [4.206, 8.718, 5.511], [5.784, 3.632, 14.514], [10.258, 10.051, 9.04], [8.66, 5.106, 11.401], [9.667, 1.145, 11.091], [8.612, 1.388, 13.462], [7.197, 1.58, 5.352], [6.659, 8.212, 11.163], [3.24, 4.228, 9.142], [6.199, 5.374, 11.179], [8.646, 0.603, 7.344], [3.274, 3.512, 10.617], [1.56, 3.396, 6.939], [2.054, 3.38, 8.484], [3.321, 7.211, 9.279], [8.2, 8.707, 14.312], [0.938, 7.758, 10.823], [2.946, 1.871, 10.702], [2.122, 8.163, 9.773], [7.62, 7.162, 7.65], [9.89, 1.242, 5.109], [4.726, 0.668, 8.435], [6.09, 9.748, 11.053], [3.34, 1.327, 12.135], [8.622, 8.436, 7.647], [0.256, 0.14, 10.455], [7.075, 6.724, 9.103], [3.915, 1.513, 9.471], [0.468, 6.927, 14.381], [9.582, 4.357, 8.891], [0.354, 4.46, 6.66], [0.375, 9.223, 11.293], [4.675, 0.869, 5.175], [4.265, 4.461, 6.344], [7.334, 0.161, 11.539], [3.661, 10.243, 5.779], [2.696, 5.734, 9.29], [8.454, 5.859, 7.066], [5.275, 8.359, 14.963], [5.608, 1.663, 7.512], [7.539, 2.774, 11.311], [6.298, 7.531, 6.763], [2.362, 5.086, 18.872], [6.531, 1.657, 22.889], [6.832, 4.094, 13.342], [5.093, 1.656, 21.363], [5.766, 1.597, 17.119], [10.348, 5.151, 21.359], [6.205, 10.404, 21.076], [8.976, 5.15, 22.827], [3.679, 6.911, 20.884], [10.343, 1.655, 21.36], [9.742, 3.599, 17.562], [5.09, 8.657, 21.369], [3.677, 10.409, 20.881], [7.678, 10.404, 22.461], [8.937, 3.395, 20.876], [0.636, 5.247, 17.615], [7.681, 6.903, 22.461], [7.681, 3.4, 22.459], [1.272, 0.137, 17.88], [1.628, 7.038, 17.594], [3.72, 8.661, 22.841], [10.052, 8.533, 15.1], [3.164, 9.921, 14.076], [8.931, 6.905, 20.876], [8.859, 10.278, 18.603], [5.766, 8.65, 17.452], [1.279, 8.656, 22.888], [10.181, 5.476, 19.305], [2.428, 6.905, 22.466], [8.39, 3.115, 18.834], [6.214, 3.404, 21.068], [9.922, 1.572, 19.117], [7.466, 1.3, 18.364], [3.459, 3.395, 18.635], [0.964, 3.403, 21.068], [6.536, 5.151, 22.889], [6.6, 9.712, 14.329], [9.629, 9.373, 16.933], [7.663, 5.114, 19.288], [2.43, 3.403, 22.462], [4.494, 10.358, 17.409], [0.772, 2.776, 13.676], [0.957, 6.905, 21.075], [4.893, 8.449, 19.239], [0.955, 10.406, 21.075], [8.652, 6.929, 18.71], [2.426, 10.406, 22.465], [8.972, 8.655, 22.831], [6.324, 2.316, 15.303], [2.538, 3.23, 15.0], [3.721, 1.656, 22.837], [3.686, 3.402, 20.88], [3.257, 6.983, 18.835], [6.206, 6.906, 21.077], [1.284, 5.153, 22.888], [10.342, 8.656, 21.361], [5.097, 5.153, 21.364], [1.75, 1.327, 15.511], [1.538, 3.475, 16.867], [10.067, 8.593, 19.233], [8.927, 10.406, 20.874], [4.932, 5.188, 19.074], [2.129, 2.013, 18.959], [6.532, 8.654, 22.891], [4.762, 1.743, 19.194], [7.494, 8.784, 18.592], [1.279, 1.659, 22.89], [6.656, 10.255, 16.219], [3.135, 0.206, 18.869], [6.579, 3.624, 17.727], [3.725, 5.154, 22.833], [8.971, 1.65, 22.834], [9.661, 6.633, 17.024], [1.684, 7.08, 12.076], [5.648, 5.05, 15.37], [2.35, 8.808, 19.07], [1.889, 4.861, 13.514], [6.748, 6.583, 17.581], [4.267, 3.271, 14.05], [3.812, 8.576, 14.34], [4.282, 7.211, 17.082], [10.267, 1.398, 14.43], [0.967, 3.941, 12.614], [3.208, 7.13, 14.139], [0.936, 8.791, 17.697], [9.768, 1.466, 16.175], [4.273, 6.215, 15.517], [0.282, 10.164, 14.118], [2.974, 5.134, 15.861], [0.613, 1.914, 17.379], [3.79, 0.107, 12.848], [1.871, 10.271, 14.98]]}, "structure_after_r2SCAN": {"cell_angstrom": [10.5, 10.5, 28.0], "elements": "Si O O Si Si Si Si O O Si Si O Si O O O O O O Si O O Si O O O O Si O Si O Si O O O O O O Si O O O Si O Si O Si Si O Si O Si Si O O Si O O O O O O O Si O Si O O O O O O O O O Hf Hf Hf O O O Hf O Hf O Hf O Hf Hf Hf O O O Hf O O Hf Hf O O Hf Hf O O O Hf O O Hf O O Hf O O O O O Hf Hf O O Hf O O Hf O O Hf Hf O O O O O O O O O O O Hf O O O O O O O O O O Be O Ti Be O Ti O Ti O O Ti Be Be", "tags": "00011000001101010111011001100101111101110100111110001101111001001010101012121222221222212211211211212121112211121121212211221222211121121121112211111111111111111111", "positions_angstrom": [[0.76, 0.581, 5.802], [4.452, 4.374, 7.968], [8.65, 3.185, 6.691], [1.868, 6.71, 13.414], [9.973, 5.159, 10.299], [4.683, 7.5, 6.501], [5.706, 1.906, 5.894], [0.191, 9.733, 6.509], [2.17, 0.05, 5.15], [8.631, 1.666, 6.102], [6.11, 6.906, 10.412], [4.536, 7.239, 10.255], [9.533, 9.768, 7.651], [4.021, 3.021, 16.509], [4.379, 6.017, 5.889], [0.584, 4.386, 11.122], [1.183, 1.844, 6.727], [1.535, 1.18, 10.298], [1.442, 9.289, 15.729], [8.232, 1.533, 11.738], [5.341, 3.475, 5.63], [5.596, 10.13, 9.446], [7.32, 4.426, 11.664], [3.704, 10.429, 7.405], [3.813, 7.754, 7.857], [5.111, 10.096, 12.322], [10.358, 6.776, 10.094], [9.352, 4.511, 7.295], [2.787, 3.875, 5.991], [6.358, 5.544, 17.952], [4.206, 8.718, 5.511], [5.84, 3.905, 14.31], [10.248, 10.089, 9.035], [8.665, 5.211, 11.281], [9.634, 1.238, 11.027], [8.462, 1.494, 13.359], [7.197, 1.58, 5.352], [6.601, 8.276, 11.162], [3.223, 4.287, 9.107], [6.156, 5.431, 11.096], [8.646, 0.603, 7.344], [3.31, 3.584, 10.566], [1.56, 3.396, 6.939], [2.054, 3.38, 8.484], [3.27, 7.263, 9.262], [8.211, 9.005, 14.122], [0.907, 7.872, 10.712], [2.929, 1.968, 10.675], [2.07, 8.263, 9.639], [7.62, 7.162, 7.65], [9.89, 1.242, 5.109], [4.726, 0.668, 8.435], [6.053, 9.809, 10.99], [3.252, 1.558, 12.169], [8.622, 8.436, 7.647], [0.244, 0.228, 10.427], [7.042, 6.791, 9.101], [3.935, 1.469, 9.527], [0.563, 7.169, 14.219], [9.582, 4.357, 8.891], [0.354, 4.46, 6.66], [0.371, 9.316, 11.27], [4.675, 0.869, 5.175], [4.265, 4.461, 6.344], [7.299, 0.23, 11.487], [3.661, 10.243, 5.779], [2.652, 5.783, 9.235], [8.454, 5.859, 7.066], [5.366, 8.783, 14.797], [5.608, 1.663, 7.512], [7.496, 2.866, 11.152], [6.298, 7.531, 6.763], [2.314, 5.458, 18.587], [6.498, 2.076, 22.559], [6.992, 4.252, 13.22], [5.06, 2.075, 21.033], [5.761, 1.92, 16.893], [10.315, 5.57, 21.029], [6.172, 10.824, 20.746], [8.942, 5.569, 22.497], [3.646, 7.33, 20.554], [10.31, 2.075, 21.03], [9.704, 4.043, 17.206], [5.057, 9.076, 21.039], [3.644, 10.828, 20.551], [7.645, 10.824, 22.131], [8.904, 3.815, 20.546], [0.617, 5.642, 17.296], [7.648, 7.323, 22.131], [7.648, 3.82, 22.129], [1.206, 0.498, 17.679], [1.609, 7.404, 17.344], [3.686, 9.08, 22.511], [10.017, 8.708, 14.96], [3.136, 10.167, 13.995], [8.898, 7.325, 20.547], [8.823, 10.699, 18.263], [5.763, 9.024, 17.129], [1.246, 9.075, 22.558], [10.139, 5.9, 18.956], [2.395, 7.325, 22.136], [8.387, 3.544, 18.506], [6.181, 3.823, 20.738], [9.901, 2.008, 18.807], [7.445, 1.723, 18.126], [3.417, 3.798, 18.301], [0.931, 3.823, 20.738], [6.503, 5.571, 22.559], [6.724, 10.155, 14.12], [9.6, 9.774, 16.649], [7.632, 5.531, 18.978], [2.397, 3.823, 22.132], [4.477, 10.731, 17.101], [0.747, 3.009, 13.527], [0.924, 7.325, 20.745], [4.866, 8.854, 18.917], [0.922, 10.826, 20.745], [8.615, 7.355, 18.396], [2.393, 10.826, 22.135], [8.938, 9.075, 22.502], [6.309, 2.546, 15.065], [2.629, 3.481, 14.821], [3.688, 2.075, 22.507], [3.653, 3.821, 20.55], [3.245, 7.36, 18.519], [6.173, 7.326, 20.748], [1.251, 5.572, 22.558], [10.309, 9.076, 21.031], [5.064, 5.572, 21.034], [1.733, 1.616, 15.392], [1.539, 3.86, 16.594], [10.016, 8.985, 18.933], [8.894, 10.826, 20.544], [4.908, 5.59, 18.733], [2.114, 2.397, 18.653], [6.498, 9.074, 22.561], [4.73, 2.148, 18.874], [7.482, 9.174, 18.308], [1.245, 2.078, 22.56], [6.756, 10.621, 16.035], [3.112, 0.578, 18.557], [6.558, 4.009, 17.428], [3.692, 5.574, 22.503], [8.938, 2.07, 22.504], [9.661, 7.141, 16.665], [1.742, 7.175, 11.892], [5.774, 5.337, 15.138], [2.338, 9.185, 18.797], [1.958, 5.084, 13.422], [6.738, 6.974, 17.247], [4.333, 3.62, 13.802], [3.885, 8.874, 14.223], [4.264, 7.592, 16.776], [10.211, 1.651, 14.249], [1.017, 4.17, 12.527], [3.302, 7.406, 13.937], [0.904, 9.158, 17.479], [9.713, 1.804, 15.983], [4.387, 6.501, 15.287], [0.25, 10.452, 13.975], [3.13, 5.415, 15.703], [0.625, 2.275, 17.107], [3.758, 0.31, 12.77], [1.814, 10.554, 14.808]]}, "run_times": ["melt and quench of 2 cells with the learned potential PET-MAD, 64 runs (164 atoms): 2,217 to 6,527 s each on 4 vCPUs (AMD EPYC, Intel Xeon).", "r²SCAN relaxation, 128 runs (164 atoms): 104 to 839 s each on 16 vCPUs (AMD EPYC, Intel Xeon).", "HSE06 single point, 4 runs (164 atoms): 380 to 562 s each on 16 vCPUs (AMD EPYC)."]}